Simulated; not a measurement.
{"property": "core-level binding energies and their shifts (XPS)", "surface": "bare Si(100), with buckled dimers (p(2×2))", "species": "SiF2 (silicon difluoride), adsorbed whole. Its Si is bonded to 2 Si of the surface.", "structure_from": "r²SCAN+rVV10 in our DFT code relaxed it, after a search with a learned potential. It's the lowest structure found in which the adsorbate stays whole, and its reactions, which may lead lower, weren't searched for. In that functional it lies at -2.46 eV from the clean slab and the free adsorbate.", "series": ["Core levels after adsorption of SiF2 on Si(100), changing how the surface is ended"], "slab": "The slab was cut from the bulk crystal, with 7 atomic layers and an H-capped back. The lowest 2 layers and their H are held. Here its cell has 57 Si, 16 H and 2 F in all, on 1.18 nm², which makes 0.85 of the added species per nm². The p(2×2) buckling stands in for the real face's closely related c(4×2).", "definition": "A binding energy is the energy that takes one electron out of that atom's core shell, with the other electrons relaxed and the nuclei held, as in the main line of an X-ray photoelectron spectrum (XPS). It counts from the clean face's vacuum level, with the substrate's own lines held where they are on the clean face, as spectra are aligned in practice. A measured spectrum counts from the sample's Fermi level, and so lies several eV lower, so it's the distances between the lines here, the substrate's included, that compare with one. A shift is this line less the other, so that a positive one is a higher binding energy. Its initial-state part is the change in the depth of the shell's Kohn–Sham level without a hole, and its final-state part is the rest, which is negative where the hole is better screened. Satellites, multiplets and vibrations are left out.", "method": "Plane-wave PAW DFT in VASP 6.6.1, in r²SCAN, HSE06 and PBEsol, all on that one structure, with a cutoff of 450 eV, real-space projectors, Gaussian smearing of 0.05 eV, a shifted 2×2 mesh, and the Coulomb kernel cut off across the vacuum. The PAW files are Si_GW, H and F. Each energy is the difference of two self-consistent total energies, with and without the hole (ΔSCF). The hole is spherical and has no spin, and the rest of the core is frozen. The runs have no spin. The electron leaves the slab. Our own classical correction turns the thin slab, with a hole in every cell, into a thick solid with one hole. It treats the hole as a charge in a layered dielectric (after Komsa and Pasquarello, Phys. Rev. Lett. 110, 095505, 2013), whose permittivity is the slab's own answer to a field in r²SCAN. With a hole the bands' fillings are held, with few or no empty bands, so VASP's warnings of too few bands and of their order are expected. The energy is minimised until a step gains under 3 meV, or for at most 16 steps (twice, if those still gain over 30), in PBEsol from the ground state's orbitals, and then in each other functional from the last one's. That aims at the state which grows out of the ground state, though where the hole pulls an empty level down, electrons can drift into it. HSE06 took one point of that mesh, plus r²SCAN's change from there to the whole mesh. Charges are Bader's, from critic2, and count the hole's own. They're only a rough guide to a shift, since a hole makes its atom's basin swell, and the border between two atoms of one element moves easily. So a species' gain of Bader electrons overstates what the hole draws from the slab, most of all where its atom is bonded to the surface. A bond here is a distance within about 0.4 Å of the sum of two covalent radii.", "scale": "The calculation gives only differences, so each functional is made to match one measured line of each element, which no shift depends on: Si 2p3/2 at 107.1 eV in SiH4 gas (our estimate from the 107.3 eV that Ozaki et al., 2016 give for Si 2p, which we take for the doublet's centre); F 1s at 694.31 eV in HF gas (as given by Beach, 1985).", "known_errors": "Our lab check was on bare and ended faces of Si, Ge, diamond and SiC, small organic molecules on Si and Ge, and bare III–V faces. r²SCAN missed 31 measured shifts between two lines of one element in one sample by 0.12 eV on average, or 25% of their mean size (HSE06 by 0.12 eV and PBEsol by 0.14 eV), and by 0.6 at most, and had the right sign in 24 of the 25 of 0.2 eV or more. It missed 6 distances between lines of unlike elements by 0.17 eV on average, or 0.06% (HSE06 by 0.16 eV and PBEsol by 0.24 eV), and by 0.3 at most. In a change of those from one species or surface to another it missed by 0.23 eV, or 25% of the changes' mean size. That met our own marks. It had no case like this one, with such a species on this sort of substrate, so these values' errors may be larger. On the molecules by which we chose the PAW files, r²SCAN's shifts differed on average from those of all-electron PySCF, whose whole core relaxes, by 0.18 eV for Si (7%; 6 molecules; 0.11 eV in the final-state part alone) and 0.03 eV for F (3%; 8 molecules; 0.01 eV in the final-state part alone). In tests on a few insulators and semiconductors, a line moved by 0.03 eV on average and 0.16 at most with the holes twice as far apart, at the same coverage (21 holes, in PBEsol); by 0.03 eV on average and 0.10 at most with a thicker slab (9 holes, in PBEsol); by 0.01 eV on average and 0.08 at most with a finer k-mesh (15 holes, in PBEsol); by 0.03 eV on average and 0.13 at most with a cutoff of 600 eV and exact projectors (9 holes, in r²SCAN). No shift of a surface species from a free molecule was checked against measurements, and such a one also has the error of the face's vacuum level. The lines are for this coverage, and include the field of the species in the other cells. In three PBEsol tests outside metals, a quarter of the coverage moved a line by 0.14 to 0.37 eV, or 14 to 27% of the species' change to the vacuum level. A line also depends on its structure: bonds 0.02 Å shorter moved one molecule's Hf 4f by 0.22 eV.", "substrate": {"about": "Its own lines are of a hole on one atom near the clean slab's middle, which is only 4 Å under its outermost atoms, moved by their initial-state shifts to the mean of that element's atoms there.", "binding_energy_eV": {"Si 2p3/2": {"r²SCAN": 104.24, "HSE06": 104.29, "PBEsol": 104.34}}, "standard_deviation_of_those_atoms'_levels_in_r²SCAN_eV": {"Si": 0.17}, "electronic_permittivity_in_the_slab's_middle_in_r²SCAN": 12.9, "change_of_the_vacuum_level_from_the_clean_face's_in_r²SCAN_eV": 0.2}, "lines": [{"line": "Si 2p3/2", "atom": "Si1", "which_is": "Si in SiF2, bonded to 2 F, and to 2 Si of the surface", "atoms_like_it_with_itself": 1, "bond_lengths_ang": {"F": [1.59, 1.6], "surface Si": [2.39, 2.42]}, "height_over_the_clean_face's_outermost_heavy_atom_ang": 1.2, "binding_energy_eV": {"r²SCAN": 106.56, "HSE06": 106.64, "PBEsol": 106.43}, "shifts": [{"from": "the substrate's own line", "eV": {"r²SCAN": 2.31, "HSE06": 2.34, "PBEsol": 2.09}, "initial-state_part_in_r²SCAN_eV": 1.56, "final-state_part_in_r²SCAN_eV": 0.75}, {"from": "free SiF2's Si bonded to 2 F", "eV": {"r²SCAN": -3.64, "HSE06": -3.72, "PBEsol": -3.76}, "initial-state_part_in_r²SCAN_eV": 0.26, "final-state_part_in_r²SCAN_eV": -3.9}], "in_r²SCAN": {"bader_charge_without_and_with_the_hole_e": [1.62, 1.07], "species'_gain_of_bader_electrons_with_the_hole": 1.33, "correction_for_the_hole's_images_already_included_eV": 2.43}}, {"line": "F 1s", "atom": "F2", "which_is": "F in SiF2, bonded to Si", "atoms_like_it_with_itself": 2, "bond_lengths_ang": {"Si": [1.59]}, "height_over_the_clean_face's_outermost_heavy_atom_ang": 2.7, "binding_energy_eV": {"r²SCAN": 691.0, "HSE06": 690.9, "PBEsol": 690.91}, "shifts": [{"from": "free SiF2's F bonded to Si", "eV": {"r²SCAN": -2.21, "HSE06": -2.21, "PBEsol": -2.3}, "initial-state_part_in_r²SCAN_eV": -0.07, "final-state_part_in_r²SCAN_eV": -2.14}], "in_r²SCAN": {"bader_charge_without_and_with_the_hole_e": [-0.85, -0.05], "species'_gain_of_bader_electrons_with_the_hole": 0.78, "range_of_the_like_atoms'_initial-state_shifts_from_this_one_eV": [0.0, 0.09], "correction_for_the_hole's_images_already_included_eV": 2.82}}, {"line": "Si 2p3/2", "atom": "Si3", "which_is": "surface Si bonded to 3 Si, and to Si of the species", "atoms_like_it_with_itself": 2, "bond_lengths_ang": {"Si": [2.36, 2.42, 2.45], "species Si": [2.39]}, "height_over_the_clean_face's_outermost_heavy_atom_ang": -0.3, "binding_energy_eV": {"r²SCAN": 104.1, "HSE06": 104.16, "PBEsol": 104.23}, "shifts": [{"from": "the substrate's own line", "eV": {"r²SCAN": -0.14, "HSE06": -0.13, "PBEsol": -0.11}, "initial-state_part_in_r²SCAN_eV": -0.1, "final-state_part_in_r²SCAN_eV": -0.04}], "in_r²SCAN": {"bader_charge_without_and_with_the_hole_e": [0.03, -1.24], "range_of_the_like_atoms'_initial-state_shifts_from_this_one_eV": [0.0, 0.24], "correction_for_the_hole's_images_already_included_eV": 2.28}}], "agreement_of_the_functionals": {"shifts_whose_sign_they_agree_on": 4, "shifts_whose_sign_they_disagree_on": 0, "their_mean_span": "0.13 eV, or 6% of the shifts' mean size"}, "clean_face's_top_atoms'_binding_energies_in_r²SCAN_eV": ["Si bonded to 3 Si, 0.0 Å deep: 103.74", "Si bonded to 4 Si, 1.5 Å deep: 104.27", "Si bonded to 3 Si, 0.7 Å deep: 104.46"], "structure": {"about": "In Å, with z along the outward normal. The atoms with lines are numbered, and the rest of the species and the slab's nearest atoms follow.", "cell_ang": [[10.872, 0.0, 0.0], [0.0, 10.872, 0.0], [0.0, 0.0, 22.0]], "atoms": ["Si1 0.00 0.00 0.00", "F2 0.35 -0.27 1.52", "Si3 -0.64 -1.75 -1.49", "F -1.08 1.18 0.02", "Si 0.12 -0.08 -2.97", "Si -2.59 -2.72 -2.53", "Si 1.74 0.80 -1.48", "Si 1.00 -3.54 -1.16", "Si -1.35 -3.98 -4.10", "Si 1.46 -1.37 -4.31", "Si -2.81 2.79 -2.65"]}, "run_times": ["the ground state of a slab in VASP, in PBEsol and then r²SCAN, with its answer to a field (75 atoms): 518 s on 16 vCPUs (AMD EPYC).", "the ground state of a slab in VASP, in PBEsol and then r²SCAN and then HSE06 (75 atoms): 385 s on 16 vCPUs (AMD EPYC).", "a core hole of a slab in VASP, in PBEsol and then r²SCAN, 3 runs (75 atoms): 218 to 237 s each on 16 vCPUs (AMD EPYC, Intel Xeon).", "a core hole of a slab in VASP, in PBEsol and then r²SCAN and then HSE06, 3 runs (75 atoms): 308 to 348 s each on 16 vCPUs (AMD EPYC)."]}